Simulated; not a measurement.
{"title": "Diffusion of Mg through Hf, by vacancies", "series": ["Guests in Hf, on the host's site", "Mg in elemental metals, on the host's site"], "method": "Plane-wave PAW DFT in our DFT code, in a neutral periodic cell of the ideal crystal, of fixed size, at 0 K, with no zero-point energy or spin–orbit coupling. The learned potential PET-MAD-S 1.6 proposed starting structures, and gives none of the values. r²SCAN relaxed them with quicker settings: a 2×2×2 k-mesh, a smearing of 0.2 eV, coarser grids, larger cores for a host's late metals, and plane waves that fade out around 390 eV. r²SCAN's energies are single points at those structures, on a 5×5×5 mesh (interpolated from a coarser one) with that cutoff at 390 eV and a search for lower electronic and magnetic states, and are extrapolated from a smearing of 0.1 eV to none. PBEsol, RPBE and optB86b-vdW gave single points on the coarse mesh, with spin only where r²SCAN has moments and with those structures stretched to each one's own lattice, and take r²SCAN's correction for the mesh.", "search": "The potential found 7 forms and tried 35 paths between them. r²SCAN then made 8 relaxations, screened the saddles that could matter by single points, and made 13 climbing-image elastic bands, from bent starts. No saddle's vibrations were calculated. The search allows one vacancy, within 5.7 Å of the guest, and at most one host atom on a wrong site, so it leaves out clusters of vacancies. This is diffusion through the perfect lattice, while in a real film grain boundaries are often much faster.", "definitions": "The migration barrier is the highest saddle of the lowest path found on which the guest can travel without end, over the defect's lowest form. The pair has to travel as a whole, so the vacancy must also get round the guest, or leave it and come back. A binding energy is positive where the two attract. The activation energies are the highest saddle over the lone guest on its site, with and without the cost of making the vacancy, and hold at low temperature while few guests are paired. But where a vacancy costs less than the binding energy, most guests on these sites are paired in equilibrium, so the one with equilibrium vacancies counts from the pair, and equals the migration barrier. Clusters aren't allowed for. A guest that prefers another sort of site has to pay that difference too. A removed host atom joins the host. A relaxation volume is by how much the defect would swell the crystal at a fixed shape (which the bulk modulus also assumes), and directions are on the conventional cell's three axes.", "known_errors": "Against measurements, the main method's activation energies were 7% off on average (0.23 eV, and at worst 32% too low, for Pt in Pt) for self-diffusion in 9 metals, and 6% off on average (0.22 eV, and at worst 17% too high, for Al in Zr) for 14 solutes in Ni, W, Ti and Zr. Differences between guests in one host were off by 0.28 eV, which is 74% of their mean size, and 10 of the 11 over 0.3 eV had the right sign. That misses our mark for the differences. The barrier wasn't checked apart from the other terms. In tests, a final mesh 1.6 times as dense moved 9 barriers by 0.01 eV on average (0.4% of their size, and 0.03 eV at most), and 21 vacancies' formation energies by 0.03 eV on average (1.4% of their size, and 0.13 eV at most). Cells of twice the size moved 14 barriers by 0.09 eV on average (3.0% of their size, and 0.39 eV at most), and 12 vacancies' formation energies by 0.07 eV on average (2.3% of their size, and 0.29 eV at most). VASP in our DFT code's place moved 7 barriers by 0.01 eV on average (0.3% of their size, and 0.02 eV at most), and 4 vacancies' formation energies by 0.01 eV on average (0.3% of their size, and 0.02 eV at most). The search can miss a lower path or form. Of 53 routes that a test searched again, twice as hard and with other potentials, 4 ended with a saddle or a resting form over 0.1 eV lower, and 2 with one that much higher, by up to 23% of the barrier. Binding energies are less sure in proportion. The denser mesh moved 7 of them by 0.03 eV on average (9% of their size, and 0.06 eV at most), and the larger cells moved 10 by 0.04 eV (10%, and 0.14 eV at most).", "host": {"name": "Hf", "structure": "hexagonal close-packed", "space_group": "P6_3/mmc (194)", "r²SCAN lattice constants, Å": [3.199, 3.199, 5.047], "r²SCAN bulk modulus, GPa": 110, "supercell": "96 sites, at least 12.79 Å from their images"}, "values": {"migration barrier, eV": {"r²SCAN": 1.01, "PBEsol": 0.89, "RPBE": 0.93, "optB86b-vdW": 0.9}, "vacancy's formation energy, eV": {"r²SCAN": 2.52, "PBEsol": 2.35, "RPBE": 2.24, "optB86b-vdW": 2.32}, "activation energy with equilibrium vacancies, eV": {"r²SCAN": 3.5, "PBEsol": 3.22, "RPBE": 3.16, "optB86b-vdW": 3.2}, "binding energy of the lowest pair, eV": {"r²SCAN": 0.03, "PBEsol": 0.03, "RPBE": 0.02, "optB86b-vdW": 0.02}, "activation energy at a fixed concentration of vacancies, eV": {"r²SCAN": 0.98, "PBEsol": 0.87, "RPBE": 0.91, "optB86b-vdW": 0.87}, "r²SCAN binding energy of a pair 5.54 Å apart, eV": -0.02, "the path's highest hop that moves the guest": {"in which": "the guest moves 3.01 Å", "its top over the lowest pair, eV": {"r²SCAN": 0.96, "PBEsol": 0.83, "RPBE": 0.84, "optB86b-vdW": 0.81}}, "directions": "That barrier is for travel within the (0 0 1) plane or any equivalent. A vacancy that goes further than 5.7 Å from the guest wasn't tried, and might open more directions at that barrier.", "migration barrier in all three dimensions (an upper bound), eV": {"r²SCAN": 1.13, "PBEsol": 1.0, "RPBE": 1.04, "optB86b-vdW": 1.0}, "agreement": "r²SCAN, PBEsol, RPBE and optB86b-vdW put the migration barrier from 0.89 to 1.01 eV, a spread of 12% of r²SCAN's value."}, "rates": {"about": "Each is log₁₀ of a rate in s⁻¹, as ν exp(−E/kT) with that functional's energy. ν is 1.6 THz, the frequency in a sine-shaped well of the limiting hop's r²SCAN height, length and mass. That leaves out the entropy and the number of equivalent hops, which can add two or more decades, and an error of 0.1 eV is 0.75 decades at 400 °C.", "one pair's passages over the highest saddle": {"100 °C": {"r²SCAN": -1.4, "PBEsol": 0.1, "RPBE": -0.4, "optB86b-vdW": 0.1}, "400 °C": {"r²SCAN": 4.7, "PBEsol": 5.5, "RPBE": 5.2, "optB86b-vdW": 5.5}, "800 °C": {"r²SCAN": 7.5, "PBEsol": 8.0, "RPBE": 7.8, "optB86b-vdW": 8.0}}, "one guest atom's, with equilibrium vacancies": {"100 °C": {"r²SCAN": -35.1, "PBEsol": -31.3, "RPBE": -30.4, "optB86b-vdW": -30.9}, "400 °C": {"r²SCAN": -14.0, "PBEsol": -11.9, "RPBE": -11.4, "optB86b-vdW": -11.7}, "800 °C": {"r²SCAN": -4.2, "PBEsol": -2.9, "RPBE": -2.6, "optB86b-vdW": -2.8}}}, "the lowest form, in r²SCAN": {"form": "The guest is on a site of Hf, 0.06 Å from its centre. Empty site: Hf (3.1 Å from the guest).", "guest's nearest atoms' distances, Å": {"Hf": [3.12, 3.12, 3.12, 3.16, 3.16, 3.17, 3.17, 3.21, 3.21, 3.21, 3.21]}, "guest's moment, μB": 0.0, "relaxation volume, Å³": -9.0, "atoms around the guest (x y z from it, Å)": "Hf -1.62 -0.96 2.49; Hf 0.02 1.88 2.49; Hf 1.60 -0.93 -2.51; Hf 1.55 -2.75 -0.02; Hf 3.16 0.04 -0.02; Hf -0.01 1.86 -2.57; Hf -1.62 -0.92 -2.57; Hf -3.21 0.03 -0.04; Hf -1.63 2.76 -0.04; Hf -1.61 -2.78 -0.07; Hf 1.60 2.78 -0.07"}, "the highest saddle, in r²SCAN": {"on a hop in which": "an atom of Hf moves 3.19 Å", "that atom's nearest atoms' distances, Å": {"Hf": [2.73, 2.89, 3.17, 3.2, 3.21, 3.33, 3.35], "Mg": [2.98]}, "guest's nearest atoms' distances, Å": {"Hf": [2.98, 3.06, 3.1, 3.11, 3.14, 3.14, 3.15, 3.16, 3.21, 3.24, 3.24]}, "guest's moment, μB": 0.01, "relaxation volume, Å³": -10.5, "atoms around the guest (x y z from it, Å)": "Hf 0.02 -1.35 2.65; Hf 0.00 1.80 -2.47; Hf -1.61 -1.04 -2.44; Hf 1.62 -1.04 -2.44; Hf -3.14 -0.10 0.11; Hf 3.14 -0.10 0.11; Hf -1.62 2.70 0.04; Hf 1.62 2.71 0.04; Hf 0.00 1.82 2.64; Hf -1.53 -2.85 0.10; Hf 1.54 -2.85 0.10"}, "path": {"about": "Energies here are r²SCAN's with the quicker settings, over form A, which is the lowest with the final ones. These hops can be repeated without end, and each round advances the guest by 1.6 Å along [0 1 0] on average.", "forms": {"A": {"energy, eV": 0.0, "form": "The guest is on a site of Hf, 0.06 Å from its centre. Empty site: Hf (3.1 Å from the guest)."}}, "hops": [{"from": "A", "to": "A", "in which": "an atom of Hf moves 3.19 Å", "top, eV": 0.98}, {"from": "A", "to": "A", "in which": "the guest moves 3.01 Å", "top, eV": 0.95}]}, "run_times": ["r²SCAN relaxation of the perfect supercell, in our DFT code (96 atoms): 105 s on 16 vCPUs (AMD EPYC).", "r²SCAN single points at the full cutoff, on the fine mesh with a search for lower electronic states, and on the coarse mesh, in our DFT code, 2 runs (95 to 96 atoms): 1,105 to 1,167 s each on 32 vCPUs (AMD EPYC).", "single points in PBEsol, RPBE, optB86b-vdW, in our DFT code, 2 runs (95 to 96 atoms): 333 to 343 s each on 8 vCPUs (AMD EPYC).", "relaxations of a reference crystal or molecule in each functional, in our DFT code, 4 runs (2 atoms): 6 to 14 s each on 8 vCPUs (AMD EPYC).", "a search for forms and paths with the learned potential PET-MAD-S 1.6, which only proposes structures (95 atoms): 160 s on 8 vCPUs (Intel Xeon).", "a stretch of the search for the lowest path, which is many r²SCAN relaxations and elastic bands, in our DFT code (95 atoms): 276 s on one H100.", "r²SCAN single points at the full cutoff, on the fine mesh with a search for lower electronic states, and on the coarse mesh, in our DFT code, 8 runs (95 to 96 atoms): 51 to 97 s each on one H100.", "single points in PBEsol, RPBE, optB86b-vdW, in our DFT code, 2 runs (95 to 96 atoms): 13 to 83 s each on one H100.", "a search for single sites' forms with the learned potential PET-MAD-S 1.6, which only proposes structures, 2 runs (95 to 96 atoms): 48 to 109 s each on 4 vCPUs (AMD EPYC).", "r²SCAN relaxations of one site, in our DFT code, 2 runs (95 to 96 atoms): 176 to 364 s each on 8 vCPUs (AMD EPYC, AMD EPYC 9755)."]}